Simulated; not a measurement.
{"formula": "BaNiCo2Cl8", "space_group": "P-3", "property": "refractive index and optical absorption", "method": {"name": "r²SCAN+U by independent particles, moved to HSE06's gap, without excitons, local fields, phonons or spin–orbit coupling", "program": "dft", "known_error": "We have no test on magnets, and in our tests on 54 other crystals with direct gaps over 1.2 eV, it missed the refractive index measured below the gap by 3% on average."}, "notes": ["In a magnet one shift for all transitions is crude, and those within an ion's own shell, which colour many such crystals, are missing.", "The onsets share the error of HSE06's gap. In our tests on 44 magnetic insulators of 3d metals, HSE06 missed the measured gap, mostly an edge of absorption, by 0.7 eV on average, and was usually too wide.", "The remaining notes are on the crystal's structure and ground state.", "In our tests on five chlorides and bromides, the gap in r²SCAN with a U was up to 1.5 eV too narrow.", "r²SCAN+U can choose the wrong magnetic order, or give one to a crystal that really has none."], "values": {"refractive_index_at_long_wavelengths": 1.83, "electronic_permittivity": 3.36, "refractive_index_at_589_nm": 1.87, "birefringence_at_long_wavelengths": 0.001, "birefringence_at_589_nm": 0.001, "abbe_number": 30, "onset_of_direct_absorption_at_1_per_μm_eV": 4.42, "onset_above_band_gap_eV": 0.22, "onset_of_direct_absorption_at_10_per_μm_eV": 4.5, "direct_absorption_at_589_nm_per_μm": 0, "efficiency_of_an_ideal_solar_cell_0.5_μm_thick_by_direct_absorption_percent": 0.0}, "structure": {"cell": {"a": 6.21, "c": 8.582}, "sites": [["Ba", "1a", 0, 0, 0], ["Ni", "1b", 0, 0, 0.5], ["Co", "2d", "1/3", "2/3", 0.2748], ["Cl", "2d", "1/3", "2/3", 0.0104], ["Cl", "6g", 0.0168, 0.3157, 0.6702]], "relaxed_in": "r²SCAN+U (U = 2.4 eV on Ni and 2.3 eV on Co)", "starting_structure": "a calculated one from the Alexandria database"}, "ground_state": {"method": "r²SCAN+U", "program": "dft", "energy_above_hull_meV_per_atom": 60, "magnetic_order": "ferrimagnetic"}, "notes_on_the_results": {"notes": ["Every transition is moved up by 0.97 eV, which makes the least direct gap 4.39 eV, as in HSE06. The band gap in HSE06 is 4.21 eV, and without a phonon or the flip of a spin nothing is absorbed between the two.", "The transition across r²SCAN+U's least direct gap, at M, is forbidden or nearly so: its Kane energy 2|p|²/m is under 0.01 eV. No transition at that point up to 3.0 eV higher has a mean Kane energy of 1 eV.", "Up to 11 eV, the mean ε₂, smoothed by 0.1 eV, has peaks of 1.7 at 4.6 eV, 1.6 at 5.6 eV and 3.8 at 8.5 eV."]}, "run_times": {"this_property": ["HSE06 single point with band energies (12 atoms, 18 k-points, bands at 5 k-points, spin-polarised): 24 s on 16 vCPUs (AMD EPYC).", "r²SCAN+U single point with independent-particle optics (12 atoms, 144 k-points, 135 bands, k·p interpolation between the k-points, spin-polarised): 34 s on 16 vCPUs (AMD EPYC).", "r²SCAN+U single point with independent-particle optics (12 atoms, 144 k-points, 1 k-point for the optics, 44 empty bands, spin-polarised): 20 s on 16 vCPUs (AMD EPYC).", "Together these used 21 vCPU-minutes."]}}